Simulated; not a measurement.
{"formula": "Cu2Ga2TeS3", "space_group": "C2", "property": "self-trapping of a carrier as a small polaron", "of": {"carrier": "electron"}, "method": {"name": "r²SCAN supercell at one k-point, searched from several distortions in PBEsol, with the carrier's self-interaction avoided by taking its energy from an orbital of the distorted, neutral cell and its forces from a run with a twentieth of it, and corrected for the cell's size", "program": "VASP 6.6.1, with our DFT code for the permittivities, and pydefect 0.10.1 for the correction", "known_error": "In 34 cases in oxides and halides, of which only three were free holes, it agreed with measurement on whether a carrier traps itself."}, "notes": ["A starting distortion around a single atom was calculated for Ga and Cu, and for no other element.", "The values leave out spin–orbit coupling.", "The remaining notes are on the crystal's structure and ground state.", "r²SCAN puts Cu's and Ag's filled d levels too high, so such a compound's gap is typically 0.6 to 1.1 eV too narrow, and can close."], "values": {"trapping_energy_eV": 0.0}, "structure": {"cell": {"a": 12.141, "b": 5.484, "c": 5.513, "beta": 116.31}, "sites": [["Cu", "4c", 0.1382, 0, 0.8629], ["Ga", "4c", 0.1301, 0.5417, 0.3961], ["Te", "2a", 0, 0.2593, 0], ["S", "2b", 0, 0.78, 0.5], ["S", "4c", 0.25, 0.2769, 0.746]], "relaxed_in": "r²SCAN", "starting_structure": "a calculated one from the Open Quantum Materials Database"}, "ground_state": {"method": "r²SCAN", "program": "our DFT code", "energy_above_hull_meV_per_atom": 42, "magnetic_order": "none"}, "notes_on_the_results": {"notes": ["The supercell has 48 atoms, and its images lie 10.3 Å apart. In that cell, at one mean-value k-point, away from Γ, VASP relaxed three starting distortions with PBEsol, in which none bound the electron, and then the likeliest of them with r²SCAN. In r²SCAN, at that k-point, the undistorted cell's lowest empty orbital is 39% on S, 36% on Ga, 16% on Cu and 9% on Te, counting only what lies within spheres about the atoms, which would miss much of it if it is s-like. The electron's level is the energy of the lowest empty orbital of the distorted, neutral cell.", "A localised electron is only metastable, and costs 0.56 eV more than a free one at the conduction-band bottom. So the trapping energy is given as 0. Its level lies 0.11 eV below that edge, and the distortion costs 0.67 eV.", "31% of its orbital is on one Ga, with 31% in all on three S nearby. The Ga's 3 bonds to S, of 2.31 to 2.34 Å, lengthen by 0.14 Å, and its bond to Te, of 2.57 Å, lengthens by 0.15 Å. The Ga moves 0.32 Å relative to those neighbours.", "These energies already include pydefect's correction for the cell's small size, mostly for the ions' polarisation beyond it. It lowers the electron's energy by 0.04 eV and deepens its level by 0.09 eV, but those parts depend on the supercell, and only the totals belong to the crystal. The correction uses a high-frequency permittivity of 8.5 to 8.6 by axis, and a static permittivity of 10.7 to 11.6 by axis."]}, "run_times": {"this_property": ["Our DFT code, r²SCAN single point (8 atoms, 60 k-points): 8 s on 4 vCPUs (AMD EPYC).", "Our DFT code, r²SCAN DFPT Γ-point phonons, permittivity and Born charges with their ground state (8 atoms, 128 k-points, 432-point k-mesh for the density and further k-points of its own for the field's response): 2.4 min on 16 vCPUs (AMD EPYC).", "pydefect, finite-size charge corrections, 3 runs: 2 to 3 s each on 4 vCPUs (AMD EPYC), summing to 7 s."]}}